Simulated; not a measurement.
{"formula": "BaMg2Ge2", "space_group": "P4/nmm", "property": "optical response and colour of a metal", "method": {"name": "r²SCAN", "program": "dft", "known_error": "In our tests on 21 metals, its reflectance near 633 nm missed the measured one by 4 percentage points in the median, but by 19 to 28 in copper, TiN and AuAl₂, and in an earlier test by 38 in VN."}, "notes": ["The spectrum is that of independent particles, without local fields or spin–orbit coupling. The free electrons' damping isn't calculated, but taken as 0.1 eV. The transitions between bands are smeared by 0.1 eV, and their lifetimes, which would smooth peaks and dips, are left out.", "A reflectance is a flat surface's at normal incidence, and the colour is that of its mirror reflection in daylight. They and ε are means over polarisations. The film is free-standing and has that mean ε, and the sunlight is AM1.5G. The sphere is far smaller than the wavelength, and a value for a range is a mean over photon energy. The dip is the lowest clear local minimum from 390 to 750 nm, and its place is only rough.", "The lowest plasmon is taken as the first energy at which ε₁ rises through zero with an ε₂ under 2, or under 5 if that zero is sharp. The strongest peak of energy loss can lie far higher. Over 8 eV ε₁ often grazes zero, so the plasmon can be many eV wide, and another zero could have counted. Its energy hasn't been tested against measurement."], "values": {"unscreened_plasma_energy_of_free_electrons_eV": 4.37, "least_unscreened_plasma_energy_over_polarisations_eV": 0.68, "polarisation_of_plasmon_and_onset": "across c", "lowest_plasmon_eV": 11.78, "interband_onset_eV": null, "reflectance_percent": {"450 nm": 49, "550 nm": 39, "633 nm": 34, "650 nm": 34}, "permittivity_at_633_nm": {"ε1": 10, "ε2": 9.7}, "dip_in_reflectance": {"wavelength_nm": 660, "reflectance_percent": 34}, "interband_ε2": {"0.5 eV": 21, "0.75 eV": 10, "1 eV": 6.2, "1.25 eV": 4.6, "1.5 eV": 5.0, "2 eV": 9.7, "3 eV": 20, "5 eV": 5.8}, "colour_CIELAB": {"L*": 69, "a*": -2, "b*": -11, "C*": 11}, "sunlight_absorbed_by_an_opaque_piece_percent": 50, "daylight_through_a_10_nm_film_percent": 32, "width_of_hyperbolic_range_eV": 1.12, "absorption_of_a_small_sphere_in_water_um2_per_um3": {"400 to 700 nm": 10, "700 to 1350 nm": 11}, "mean_interband_ε2_from_800_to_2500_nm": 8.4}, "structure": {"origin_choice": 2, "cell": {"a": 4.666, "c": 11.38}, "sites": [["Ba", "2c", 0.25, 0.25, 0.254], ["Mg", "2a", 0.75, 0.25, 0], ["Mg", "2c", 0.25, 0.25, 0.6295], ["Ge", "2b", 0.75, 0.25, 0.5], ["Ge", "2c", 0.25, 0.25, 0.8659]], "relaxed_in": "r²SCAN", "starting_structure": "a guess, made by putting other elements into another crystal's structure, and relaxing or resizing it with learned potentials"}, "ground_state": {"method": "r²SCAN", "program": "dft", "energy_above_hull_meV_per_atom": 34, "magnetic_order": "none"}, "notes_on_the_results": {"notes": ["The free electrons' plasma energy is 4.37 eV (5.3 across c and 0.7 along c). The plasmon is given for light polarised across c, where the crystal conducts best. That polarisation's ε₁ first rises through zero at 1.59 eV, but with an ε₂ of 5.0 that is too damped to count as a plasmon. The lowest zero that is sharp, or has little loss, is the plasmon at 11.78 eV.", "Up to 8 eV, the mean ε₂ of the transitions between bands has a local peak of 20 at 3.0 eV. For light polarised across c, the ε₂ of the transitions between bands is already over 1 at 0.3 eV, the lowest energy that is looked at, so no onset is given. A clear window, in which it stays under 1 just above the plasmon, is looked for only where the plasmon lies under 5 eV.", "At 633 nm, by axis, ε is 4.8 + 5.9i across c and 20 + 17i along c. Depending on the polarisation, it reflects 27% across c and 48% along c, a contrast of 21 points.", "Between 0.5 and 5 eV, a small sphere of it in water absorbs with its most prominent peak at 1.48 eV, where its cross-section for each volume is 23 μm² per μm³ and ε is −3.0 + 4.7i for the polarisation that absorbs most. By 5 eV that cross-section has risen further, to 90. The sphere's plasmon needs ε₁ near −3.5 and a small ε₂.", "From 0.3 eV, the lowest energy that is looked at, to 1.42 eV the crystal is hyperbolic: ε₁ is negative for one polarisation and positive for another, and in both larger in size than ε₂. The loss matters least at 0.84 eV, where ε is −36 + 14i across c and 14 + 5.3i along c. Its upper end is set by the negative ε₁, and just beyond it ε is −4.5 + 4.8i across c.", "The remaining notes are on the crystal's structure and ground state.", "The crystal lies 34 meV per atom above another structure of this formula, a measured one (COD 7222655) in space group I4/mmm."]}, "run_times": {"this_property": ["r²SCAN single point with independent-particle optics (10 atoms, 256 k-points, 128-point k-mesh for the optics, 139 bands, k·p interpolation between the k-points): 2.3 min on 4 vCPUs (Intel Xeon)."]}}